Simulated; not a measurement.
{"formula": "Ca2NiNbO6", "space_group": "P2_1/m", "property": "band gap", "method": {"name": "HSE06, without phonons or spin–orbit coupling", "program": "dft", "known_error": "In our tests on 44 magnetic insulators of 3d metals, HSE06 missed the measured gap, mostly an edge of absorption, by 0.7 eV on average, and was usually too wide."}, "notes": ["The least direct gap is taken within one spin.", "HSE06 can hold up moments and open a false gap in a compound that is really a metal, as many with one d electron or a mixed valence are.", "Coordinates of k are in the reciprocal axes of the conventional cell.", "The remaining notes are on the crystal's structure and ground state.", "r²SCAN+U can choose the wrong magnetic order, or give one to a crystal that really has none."], "caution": "The crystal's structure or ground state is in some doubt; see the notes after the results.", "values": {"band_gap_eV": 0.22, "gap_type": "indirect", "valence_top_at": "zone-boundary point k = (0.5, 0, 0)", "conduction_bottom_at": "zone-boundary point k = (0.5, 0, −0.5)", "least_direct_gap_eV": 0.66, "least_direct_gap_at": "zone-boundary point k = (0.5, 0, 0)", "sizes_of_the_largest_moments_within_atomic_spheres_μB": {"Ni": 1.14, "O": 0.24}}, "structure": {"cell": {"a": 5.382, "b": 7.685, "c": 5.534, "beta": 90.93}, "sites": [["Ca", "2e", 0.0096, 0.25, 0.4358], ["Ca", "2e", 0.4829, 0.25, 0.9591], ["Ni", "2a", 0, 0, 0], ["Nb", "2d", 0.5, 0, 0.5], ["O", "2e", 0.5891, 0.25, 0.5267], ["O", "2e", 0.9083, 0.25, 0.0252], ["O", "4f", 0.2114, 0.0429, 0.7034], ["O", "4f", 0.2938, 0.0457, 0.2102]], "relaxed_in": "r²SCAN+U (U = 2.4 eV on Ni)", "starting_structure": "a calculated one from the Open Quantum Materials Database"}, "ground_state": {"method": "r²SCAN+U", "program": "dft", "energy_above_hull_meV_per_atom": 41, "band_gap_eV": 0.0, "magnetic_order": "ferromagnetic", "kind_of_order_is_decided_in_this_method": false}, "notes_on_the_results": {"notes": ["Both edges belong to the majority spin.", "The remaining notes are on the crystal's structure and ground state.", "The magnetic order is undecided, since the lowest states are too close to rank with confidence.", "The crystal comes out as a metal with its U, which suits insulators: a U favours moments, and an order of charges or orbitals that would open a gap can be missed."]}, "run_times": {"this_property": ["HSE06 single point with band energies, 4 runs (20 atoms, 64 k-points, spin-polarised): from 8.9 min (bands at 2 k-points) to 20 min (bands at 11 k-points) on 16 vCPUs, summing to 55 min.", "PBEsol+U single point, 2 runs (20 atoms, 12 k-points, spin-polarised): 15 to 18 s each on 4 vCPUs (Intel Xeon).", "PBEsol+U search for the lowest filling of the orbitals (20 atoms, 12 k-points, spin-polarised, light settings): 21 s on 4 vCPUs (Intel Xeon).", "Together these used 15 vCPU-hours."]}}